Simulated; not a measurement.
{"reaction": "IrCl(CO)2 → IrCl(CO) + CO", "what": "Loss of CO from dicarbonylchloroiridium as a neutral molecule, in the gas", "ligands": {"CO": "carbonyl"}, "about": "Each species is calculated as one uncharged molecule in vacuum, in its lowest form found, whatever its form in a real solid, liquid or vapour. Molecules are chosen to fill series, and some have never been made.", "series": ["Loss of CO from Ir(CO)2Z as a neutral molecule, in the gas"], "method": {"program": "The DFT code, in Gaussian basis sets, with all electrons and scalar relativity (X2C).", "structures": "Shapes, conformers and spins were searched with the learned potential OrbMol-v2. The lowest few of each spin were then relaxed in PBE0-D3(BJ), which also gave the harmonic vibrations. That used x2c-TZVPPall on C and H, and the energies' basis on other atoms.", "energies": "Single points on those structures, each with a search for lower electronic states, in x2c-TZVPPall (quadruple zeta from K on) with added diffuse functions, and with no counterpoise correction. Open shells are unrestricted, and so is a singlet where that lowers it. Each species has the spin that is lowest in ωB97M-V, which is the main method. ωB97M(2) is a double hybrid. Its second-order term can fail badly for a partly filled d shell, above all in the first row.", "CCSD(T)": "On restricted Hartree–Fock orbitals, in x2c-TZVPPall, plus MP2's change on going to x2c-QZVPPall with added diffuse functions. Hf to Hg instead have cc-pwCVTZ-PP and cc-pwCVQZ-PP, with core potentials. The valence is correlated, with any shells just under it, and the rest is frozen. It isn't extrapolated to a complete basis.", "thermal_terms": "An ideal gas at 1 bar, of rigid rotors with PBE0-D3(BJ)'s unscaled harmonic vibrations. The entropy of modes under about 100 cm⁻¹ is damped by Grimme's formula. Only one conformer counts, so entropies and free energies of floppy molecules are rough. All the methods share these terms, and the spin–orbit shift.", "charges_and_bond_orders": "Intrinsic charges and spin populations come from the DFT code's own form of intrinsic atomic orbitals, and bond orders are Wiberg–Mayer indices in similar orbitals.", "spin_orbit_coupling": "Its shift is that of self-consistent two-component PBE0, in a triple-zeta basis with spin–orbit core potentials on heavy atoms. A light degenerate radical has its first-order lowering instead, and a free F, Cl or Br atom has its hydride's shift plus that lowering (an atom's from the DFT code's built-in PBE atom)."}, "check_against_measurements": "This reaction counts as unchecked, as the check had too few cases like it. On 25 measured binding enthalpies of neutral ligands (mostly CO on transition metals, and amines and ethers on group 13), ωB97M-V is off by a mean of 13 kJ/mol (12%), and misses the marks that were set beforehand.", "check_of_the_search": "Of 139 random reactions that were searched again, with 2.5 times the effort and other random starts, 0 of 263 species and 2 of 32 saddles came out over 4 kJ/mol lower. The largest fall in a barrier was 41 kJ/mol (13%). The reaction enthalpies moved by a mean of 0.1 kJ/mol (0.04%). That leaves out 1 whose repeat hadn't ended.", "doubts": ["Some of these results are doubtful; see the notes after them."], "products_less_reactants": {"enthalpy_at_298_K_kJ_per_mol": {"ωB97M-V": 223.8, "PBE0-D3(BJ)": 264.9, "r²SCAN-D4": 287.4, "ωB97M(2)": 268.9, "CCSD(T)": 258.1}, "agreement": "The 5 values agree on its sign. They span 64 kJ/mol, or 28% of ωB97M-V's.", "its_parts_kJ_per_mol": {"ωB97M-V electronic energy": 256.4, "spin–orbit shift": -25.6, "PBE0-D3(BJ) zero-point energy": -11.8, "heating to 298 K": 4.8}, "PBE0-D3(BJ)_entropy_at_298_K_J_per_mol_K": 151, "ωB97M-V_Gibbs_energy_at_1_bar_kJ_per_mol": {"298 K": 179, "500 K": 148, "700 K": 118}, "D3(BJ)_dispersion's_part_of_PBE0's_value_kJ_per_mol": 6.1}, "the_broken_bond_in_PBE0-D3(BJ)": {"ligand": "CO", "distances_Å": {"Ir–C": 1.812}, "bond_order": 1.22, "relaxed_force_constant_N_per_m": 368, "ligand's_intrinsic_charge_e": 0.0, "ligand's_Bader_charge_e": -0.07, "electronic_energy_to_part_the_unrelaxed_fragments_kJ_per_mol": 306, "their_relaxation_afterwards_kJ_per_mol": {"the rest": -7, "the ligand": -2}}, "ceilings_on_the_rate": {"method": "A rough ceiling, as no path was searched: the equilibrium constant, times the rate at which the two products would rejoin if every collision of hard spheres 5 Å across did so, and at most kT/h. A barrier to rejoining, a change of spin or the need to line up makes the real rate lower, perhaps by powers of ten. It's the forward rate alone, in the high-pressure limit, so a small molecule at a reactor's pressure can be far slower, and a surface far faster. The rates aren't checked against measurements, and an error of 10 kJ/mol changes one 8-fold at 300 °C. The methods share their entropies, whose error can be tenfold too, and isn't in the spread.", "200 °C": {"log10_of_the_rate_per_s": {"ωB97M-V": -6.9, "PBE0-D3(BJ)": -11.5, "r²SCAN-D4": -14.0, "ωB97M(2)": -11.9, "CCSD(T)": -10.7}, "spread_across_methods_in_powers_of_ten": 7.0, "in_ωB97M-V": {"set_by": "the products' parting", "ΔH_kJ_per_mol": 224, "log10_of_the_prefactor_of_exp(−ΔH/RT)_per_s": 17.8}}, "300 °C": {"log10_of_the_rate_per_s": {"ωB97M-V": -2.7, "PBE0-D3(BJ)": -6.4, "r²SCAN-D4": -8.5, "ωB97M(2)": -6.8, "CCSD(T)": -5.8}, "spread_across_methods_in_powers_of_ten": 5.8, "in_ωB97M-V": {"set_by": "the products' parting", "ΔH_kJ_per_mol": 224, "log10_of_the_prefactor_of_exp(−ΔH/RT)_per_s": 17.7}}, "400 °C": {"log10_of_the_rate_per_s": {"ωB97M-V": 0.3, "PBE0-D3(BJ)": -2.9, "r²SCAN-D4": -4.6, "ωB97M(2)": -3.2, "CCSD(T)": -2.3}, "spread_across_methods_in_powers_of_ten": 4.9, "in_ωB97M-V": {"set_by": "the products' parting", "ΔH_kJ_per_mol": 223, "log10_of_the_prefactor_of_exp(−ΔH/RT)_per_s": 17.6}}}, "species": [{"species": "IrCl(CO)2", "name": "dicarbonylchloroiridium", "formula": "C2ClIrO2", "spin": "singlet", "spins_tried": ["singlet", "triplet"], "starts_relaxed": {"by the learned potential": 22, "by DFT, until clearly higher": 10}, "in_PBE0-D3(BJ)": {"bonds_to_the_centre": [{"ligand": "Cl", "count": 1, "distances_Å": {"Ir–Cl": 2.21}, "bond_order": 0.61, "relaxed_force_constant_N_per_m": 282, "ligand's_intrinsic_charge_e": -0.46}, {"ligand": "CO", "count": 2, "distances_Å": {"Ir–C": 1.811}, "bond_order": 1.22, "relaxed_force_constant_N_per_m": 369, "ligand's_intrinsic_charge_e": 0.0}], "angles_degrees": {"C–Ir–C": [83], "C–Ir–Cl": [138]}, "centre's_charge_e": {"intrinsic": 0.45, "Bader": 0.64}, "dipole_moment_D": 0.87, "highest_filled_level_eV": -7.91, "orbital_gap_eV": 4.7, "zero_point_energy_kJ_per_mol": 49.3, "entropy_at_298_K_J_per_mol_K": 354, "strongest_harmonic_infrared_bands_[cm⁻¹,km/mol]": [[398, 46], [584, 34], [685, 12], [2108, 1020], [2178, 627]], "atoms_Å": "Ir 0.000 0.000 0.000; Cl 0.476 1.300 -1.723; C 0.823 -0.638 1.482; O 1.398 -1.006 2.397; C -1.405 -0.955 0.631; O -2.326 -1.535 0.974"}}, {"species": "IrCl(CO)", "name": "carbonylchloroiridium", "formula": "CClIrO", "spin": "triplet", "⟨S²⟩_in_ωB97M-V": 2.006, "spins_tried": ["singlet", "triplet"], "electronic_energies_of_other_low_spins_over_this_one_kJ_per_mol": {"broken-symmetry singlet (a mixture of spins, with ⟨S²⟩ = 0.98 in ωB97M-V)": {"ωB97M-V": 22.2, "PBE0-D3(BJ)": 23.4, "r²SCAN-D4": 22.1, "ωB97M(2)": 23.2}}, "starts_relaxed": {"by the learned potential": 38, "by DFT, until clearly higher": 10}, "in_PBE0-D3(BJ)": {"bonds_to_the_centre": [{"ligand": "Cl", "count": 1, "distances_Å": {"Ir–Cl": 2.266}, "bond_order": 0.51, "relaxed_force_constant_N_per_m": 255, "ligand's_intrinsic_charge_e": -0.58}, {"ligand": "CO", "count": 1, "distances_Å": {"Ir–C": 1.852}, "bond_order": 1.13, "relaxed_force_constant_N_per_m": 424, "ligand's_intrinsic_charge_e": -0.12}], "angles_degrees": {"C–Ir–Cl": [180]}, "centre's_charge_e": {"intrinsic": 0.7, "Bader": 0.73}, "centre's_intrinsic_spin_population": 2.05, "dipole_moment_D": 2.07, "highest_filled_level_eV": -7.79, "orbital_gap_eV": 2.86, "zero_point_energy_kJ_per_mol": 24.1, "entropy_at_298_K_J_per_mol_K": 308, "strongest_harmonic_infrared_bands_[cm⁻¹,km/mol]": [[379, 47], [452, 1], [537, 5], [2133, 903]], "atoms_Å": "Ir 0.000 0.000 0.000; Cl -1.288 -1.807 -0.458; C 1.052 1.477 0.376; O 1.700 2.389 0.608"}}, {"species": "CO", "name": "carbon monoxide", "formula": "CO", "smiles": "[C-]#[O+]", "spin": "singlet"}], "notes_on_the_results": {"doubts": ["ωB97M-V's reaction energy is 34 kJ/mol below CCSD(T)'s 291 (both electronic), so the main value is unsure.", "IrCl(CO) has a degenerate ground state, whose spin–orbit lowering (about 43 kJ/mol to first order) is treated only roughly, and may be missed in part or wholly. Every method shares that error."]}, "run_times": ["search over shapes, conformers and spins, with the learned potential OrbMol-v2, 3 runs (2 to 6 atoms): 11 to 39 s each on 4 vCPUs (AMD EPYC, Intel Xeon).", "PBE0-D3(BJ) relaxations and vibrations, in the DFT code, 3 runs (2 to 6 atoms): 6 to 2,236 s each on 4 vCPUs (AMD EPYC).", "single points in four functionals, with PBE0's charges and bond orders, in the DFT code, 4 runs (2 to 6 atoms): 9 to 298 s each on 4 vCPUs (AMD EPYC).", "PBE0 single points without and with spin–orbit coupling, in the DFT code, 3 runs (2 to 6 atoms): 3 to 32 s each on 4 vCPUs (AMD EPYC).", "CCSD(T) in a triple-zeta basis, and MP2 in a quadruple-zeta one, in the DFT code (6 atoms): 54 s on 16 vCPUs (AMD EPYC).", "CCSD(T) in a triple-zeta basis, and MP2 in a quadruple-zeta one, in the DFT code (4 atoms): 173 s on 8 vCPUs (AMD EPYC).", "CCSD(T) in a triple-zeta basis, and MP2 in a quadruple-zeta one, in the DFT code (2 atoms): 3 s on 4 vCPUs (AMD EPYC).", "PBE0-D3(BJ) single points of the two unrelaxed fragments, in the DFT code (4 atoms): 13 s on 4 vCPUs (AMD EPYC)."]}